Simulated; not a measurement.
{"formula": "NaInSi2O6", "space_group": "C2/c", "property": "Seebeck coefficient against doping and temperature", "of": {"carriers": "holes"}, "method": {"name": "Boltzmann equation at a constant relaxation time, on r²SCAN's bands with spin–orbit coupling", "program": "The DFT code and BoltzTraP2 26.3.1", "known_error": "In our only tests with gaps over 1 eV in r²SCAN, on three oxides and TiCoSb, whose gaps reach 2.2 eV, it fell short of all 14 measured coefficients, typically by a third."}, "notes": ["BoltzTraP2 interpolated the bands from 194 k-points that symmetry leaves distinct, and misses further points near the edges by about 1 meV.", "Each mass is that of one parabolic band with as many holes and the same conductivity or Seebeck coefficient.", "The values without an axis are for grains of all orientations side by side. In so low a symmetry the axes are the conductivity's principal ones, which are found anew at each doping and temperature.", "While one sign of carrier conducts, the coefficient depends on how the relaxation time changes with energy, and not on its length. The second set of values has scattering in proportion to the density of states, which in doped crystals missed measurements by more, nearly always falling short, and sometimes had the wrong sign.", "Doping only moves the Fermi level in the static crystal's bands, which is crude at 10²¹ per cm³. Phonon drag and polarons are left out, and whether the crystal can be so doped or so heated isn't calculated.", "The remaining notes are on the crystal's structure and ground state.", "The gap in r²SCAN is typically 20 to 30% too narrow, by our tests."], "caution": "Some of these results are doubtful; see the notes after them.", "structure": {"cell": {"a": 9.934, "b": 9.136, "c": 5.382, "beta": 107.46}, "sites": [["Na", "4e", 0, 0.198, 0.25], ["In", "4e", 0, 0.605, 0.25], ["Si", "8f", 0.208, 0.0864, 0.7497], ["O", "8f", 0.1198, 0.4196, 0.1538], ["O", "8f", 0.1425, 0.2455, 0.6792], ["O", "8f", 0.1509, 0.011, 0.9783]], "relaxed_in": "r²SCAN", "starting_structure": "a calculated one from the Materials Project"}, "values": {"net_doping_per_cm3": [1e+18, 1e+19, 1e+20, 1e+21], "seebeck_coefficient_microvolt_per_K": {"300 K": [692, 494, 298, 117], "600 K": [766, 568, 370, 176], "900 K": [809, 611, 413, 217]}, "seebeck_coefficient_with_scattering_by_density_of_states_microvolt_per_K": {"300 K": [637, 439, 246, 84], "600 K": [722, 524, 326, 135], "900 K": [766, 568, 370, 174]}, "seebeck_coefficient_by_axis_microvolt_per_K": {"best conducting": {"300 K": [695, 497, 300, 111], "600 K": [752, 554, 356, 157], "900 K": [822, 624, 426, 229]}, "second": {"300 K": [700, 502, 307, 134], "600 K": [784, 586, 388, 195], "900 K": [788, 590, 391, 193]}, "third": {"300 K": [657, 459, 261, 74], "600 K": [754, 556, 360, 184], "900 K": [839, 641, 444, 260]}}, "conductivity_over_relaxation_time_1e18_per_ohm_m_s": {"300 K": [0.0082, 0.082, 0.8, 7.0], "600 K": [0.006, 0.059, 0.59, 5.3], "900 K": [0.0043, 0.043, 0.43, 3.9]}, "conductivity_over_relaxation_time_by_axis_1e18_per_ohm_m_s": {"best conducting": {"300 K": [0.012, 0.12, 1.2, 11], "600 K": [0.0085, 0.084, 0.83, 7.3], "900 K": [0.0061, 0.061, 0.6, 5.7]}, "second": {"300 K": [0.0094, 0.094, 0.93, 8.6], "600 K": [0.0077, 0.077, 0.77, 7.2], "900 K": [0.0056, 0.056, 0.56, 4.9]}, "third": {"300 K": [0.003, 0.03, 0.28, 1.7], "600 K": [0.0017, 0.017, 0.16, 1.3], "900 K": [0.0013, 0.013, 0.13, 1.2]}}, "fermi_level_below_the_valence_band_top_eV": {"300 K": [-0.15, -0.09, -0.03, 0.06], "600 K": [-0.35, -0.23, -0.11, 0.02], "900 K": [-0.59, -0.41, -0.23, -0.04]}, "conductivity_mass_in_electron_masses": {"300 K": [3.4, 3.5, 3.5, 4.0], "600 K": [4.7, 4.7, 4.8, 5.3], "900 K": [6.5, 6.5, 6.6, 7.2]}, "seebeck_mass_in_electron_masses": {"300 K": [4.7, 4.7, 4.7, 4.4], "600 K": [4.1, 4.1, 4.1, 3.9], "900 K": [3.8, 3.8, 3.8, 3.7]}, "highest_power_factor_over_relaxation_time_1e10_W_per_m_K2_s": {"300 K": 11, "600 K": 16, "900 K": 18}, "doping_at_that_power_factor_per_cm3": {"300 K": 5e+20, "600 K": 9e+20, "900 K": 1e+21}, "seebeck_coefficient_at_that_power_factor_microvolt_per_K": {"300 K": 166, "600 K": 183, "900 K": 217}, "gap_of_these_bands_eV": 4.49}, "ground_state": {"method": "r²SCAN", "program": "dft", "energy_above_hull_meV_per_atom": 0, "magnetic_order": "none"}, "notes_on_the_results": {"notes": ["The bands have a gap of 4.49 eV, against a gap of 4.49 eV without spin–orbit coupling.", "Within 0.3 eV of their top, the valence bands have maxima at a point near k = (0, 0.53, 0) (2 valleys), at a point near k = (0.85, 0.08, 0) (one valley, 0.16 eV lower), at the zone-boundary point k = (0, 0, 0.5) (one valley, 0.26 eV lower) and at the zone-boundary point k = (1, 0, 0) (one valley, 0.29 eV lower). Here k is in the reciprocal axes of the conventional cell. Valleys with a barrier of under 15 meV between them count as one.", "The highest power factor is sought among the dopings of 10¹⁷ to 10²¹ per cm³ that give the coefficient the carriers' own sign, and leave the Fermi level within 0.5 eV of the gap. At 900 K it is still rising at one of those limits."]}, "run_times": {"this_property": ["r²SCAN+SOC single point with band energies, 3 runs (20 atoms, 40 k-points): from 23 s (bands at 40 k-points) to 50 s (bands at 139 k-points) on 16 vCPUs (AMD EPYC), summing to 99 s.", "BoltzTraP2, band interpolation and Boltzmann transport (20 atoms, 11 bands, 194 irreducible k-points): 6 s on 4 vCPUs (AMD EPYC).", "BoltzTraP2, band interpolation and search for valleys (20 atoms, 11 bands, 194 irreducible k-points): 3 s on 4 vCPUs (AMD EPYC).", "Together these used 27 vCPU-minutes."]}}